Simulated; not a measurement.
{"formula": "NiS2", "space_group": "Pnnm", "property": "relaxed structure and formation energy", "method": {"name": "r²SCAN", "program": "dft", "known_error": "On compounds other than oxides and halides in our tests, it missed measured formation enthalpies by 0.06 eV per atom and volumes by 1.6% on average. Its competing phases and elements may have used any of our builds. Put on one zero, their energies agreed within 0.13 meV per atom in nine of ten, but about one magnetic run in fifty ended in another state."}, "notes": ["A learned potential took the relaxation's first steps, and DFT finished it. No distortion of lower symmetry was looked for, except any that an order of spins or orbitals brings, so the crystal may be unstable against one.", "The hull is built from a list of measured and predicted phases of these elements, in the same method. Most of those were relaxed by a learned potential and then loosely by DFT, which in a few left the potential's cell as it was.", "In our tests the cohesive energies of 22 transition metals missed by 0.4 eV per atom on average, and a compound carries its elements' errors in proportion.", "The formation energy is relative to ferromagnetic fcc Ni and orthorhombic S₈.", "The relaxed crystal is itself among the listed phases, one from the Materials Project.", "Its gap is called direct or indirect in the zone of the magnetic cell, which is twice as large as the crystal's primitive cell and folds its bands.", "r²SCAN's large moments can open a gap in a chalcogenide or pnictide of Fe, Co or Ni that is really a metal, as FeSe is, though a real gap may also be over twice as wide.", "r²SCAN can choose the wrong magnetic order, or give one to a crystal that really has none."], "caution": "Some of these results are doubtful; see the notes after them.", "values": {"formation_energy_eV_per_atom": -0.421, "energy_above_hull_meV_per_atom": 8, "cohesive_energy_eV_per_atom": 3.94, "band_gap_eV": 0.31, "gap_is_direct": false, "least_direct_gap_eV": 0.51, "density_g_per_cm3": 4.35, "volume_Å3_per_atom": 15.63, "magnetic_order": "antiferromagnetic", "kind_of_order_is_decided_in_this_method": true, "net_moment_μB_per_formula_unit": 0.0, "dimensions_of_bonding": 3, "is_polar": false, "nearest_neighbours_Å": {"S–S": 2.07, "Ni–S": 2.38}, "neighbours": {"Ni": "6 S (2 at 2.38 and 4 at 2.40 Å) [NiS₆ octahedron, angles 84 to 96°]", "S": "1 S at 2.07 Å and 3 Ni (1 at 2.38 and 2 at 2.40 Å)"}, "shortest_distances_of_other_pairs_Å": {"Ni–Ni": 3.56}, "lowest_mixture_of_other_formulas": [{"formula": "Ni3S4", "space_group": "Fd-3m", "share_of_atoms": 0.778, "formation_energy_eV_per_atom": -0.484, "structure_is_from": "the Materials Project"}, {"formula": "S", "share_of_atoms": 0.222}], "energy_above_that_mixture_meV_per_atom": -44}, "measured": ["Measured on NiS2 (vaesite, Pa-3): band gap 0.27 eV (300 K, approximate value).", "Measured on NiS2 (pyrite, Pa-3): band gap 0.3 eV.", "Measured on NiS2 (Pa-3): band gap 0.27 eV.", "Measured on NiS2 (Pa-3): density 4.435 g/cm³ (300 K).", "Measured on NiS2 (vaesite, Pa-3): density 4.45 g/cm³ (calculated from X-ray cell).", "Measured on NiS2 (vaesite, Pa-3): density 4.435 g/cm³ (298 K, X-ray cell volume).", "Measured on NiS2 (Pa-3): formation enthalpy -131.38 kJ/mol (298 K).", "Measured on NiS2 (Pa-3): formation enthalpy -125 kJ/mol, or -0.431 eV per atom.", "Measured on NiS2 (Pa-3): formation enthalpy -34 kcal/mol, or -0.491 eV/atom (298 K).", "Measured on NiS2 (Pa-3): volume 15.32 Å³/atom (295 K, diffraction).", "Measured on NiS2 (Pa-3): volume 15.33 Å³/atom (diffraction)."], "structure": {"cell": {"a": 4.63, "b": 5.686, "c": 3.561}, "sites": [["Ni", "2a", 0, 0, 0], ["S", "4g", 0.1794, 0.3915, 0]], "relaxed_in": "r²SCAN", "before_relaxation": {"source": "a calculated one from the Alexandria database", "space_group": "Pnnm", "cell": {"a": 4.59, "b": 5.566, "c": 3.55}, "sites": [["Ni", "2a", 0, 0, 0], ["S", "4g", 0.1838, 0.3889, 0]]}}, "notes_on_the_results": {"notes": ["Through its 6 S, Ni shares edges with 2 Ni, and corners with 8 Ni (Ni–S–Ni 117°).", "The crystal lies 8 meV per atom above another structure of this formula, a measured one (COD 9008392) in space group Pa-3. That structure has a formation energy of −0.429 eV per atom and 15.4 Å³ per atom, and is listed with 12 atoms in its primitive cell. On its own mesh of k-points, that structure's gap is 0.6 eV in r²SCAN (a full calculation may find another magnetic order, and a gap that differs by about 1 eV)."]}, "run_times": {"relaxation_and_ground_state": ["The learned potential PET-OMat, first guess at the structure, which DFT may not use (6 atoms): 10 s on 4 vCPUs (AMD EPYC).", "r²SCAN single point, 14 runs: from 7 s (6 atoms, 350 k-points, light settings) to 26 s (6 atoms, 924 k-points, spin-polarised) on 4 vCPUs (AMD EPYC), summing to 3.4 min.", "r²SCAN single point, 6 runs (spin-polarised): from 7 s (12 atoms, 168 k-points, light settings) to 21 s (24 atoms, 128 k-points, light settings) on 16 vCPUs (AMD EPYC), summing to 60 s.", "r²SCAN relaxation, 2 runs (spin-polarised): 10 s (12 atoms, 96 k-points, 5 steps) and 12 s (6 atoms, 420 k-points, 7 steps) on 16 vCPUs (AMD EPYC).", "r²SCAN single point with band energies, 2 runs (12 atoms, 192 k-points, spin-polarised): 9 s (bands at 16 k-points) and 14 s (bands at 172 k-points) on 16 vCPUs (AMD EPYC).", "Together these used 42 vCPU-minutes."]}}